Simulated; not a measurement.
{"film": "amorphous In–Ga oxide (In:Ga = 2:1)", "defect": "an oxygen vacancy", "method": "Plane-wave PAW DFT in VASP 6.6.1, with the potentials In_d, Ga_d_GW, Zn, O and H, at 450 eV, in a periodic amorphous cell of about 72 metal atoms, made self-consistent at the one k-point (¼, ¼, ¼). Each run begins with a rough one in PBEsol, which in a charged cell gives a BRMIX warning, as it starts from neutral atoms. Every run is a single point at a structure that r²SCAN relaxed in our DFT code, in a cell that a learned potential had quenched. A defect's structure is a minimum from a search about one site. It needn't be the lowest there, nor its charge the stable one. The cell has one defect for about 100 O, and a uniform background cancels any charge. Its O are matched to the perfect film's by the least movement, which also names any vacant site, and a distance from the defect is from the nearest of that site and its H. The O K edge is the absorption of X-rays by one O's 1s electron, in the dipole approximation, as the mean of three polarisations. The cell is made self-consistent, without spin, with a whole 1s electron or half of one taken from that O and from the cell, in the meta-GGA r²SCAN or LAK. With that density held, the empty levels are found at four special k-points. A line's energy is its level, plus the cost in total energy of the whole hole in the same functional, plus one constant for each method, which puts crystalline ZnO's highest peak at 537.6 eV, the median of seven published spectra, which span 1.1 eV. Lines are Gaussians, 1 eV wide at half height, and there are no vibrations or excitations of a second electron. Everything is for 528 to 548 eV. The edge is where the cross-section first reaches 0.25 Mb, the mean energy is weighted by it, and a peak is a maximum that stands out by 3% of the highest. An initial-state shift is the depth of r²SCAN's 1s level with no hole, less the mean in the perfect cell. For that, the levels of the half of the atoms that lie furthest from the defect are aligned with the perfect cell's. The O is the hydroxyl's, or at a vacancy the one within 4 Å whose level the vacancy changes most, up or down. It's compared with the O at the same site of the perfect film. A film's spectrum would be the mean over all its O. The initial-state shifts aren't corrected for the charged defect's periodic images or background. In, Ga and Zn count as bonded to O within 2.65, 2.35 and 2.5 Å, and to H within 2.45, 2.2 and 2.25, and H to O within 1.3.", "film's_making": "The film is modelled by 8 cubic, periodic and stoichiometric cells of 180 atoms, with no surface and no hydrogen of their own. A learned potential cooled each from a melt, at 10 K/ps from 1,900 to 700 K, at no pressure. r²SCAN relaxed the cells to zero pressure, though a cube keeps a shear stress of about 1 GPa, and aged them: it put a vacancy (neutral, and +2) or a proton at each O, or a hydride beside each metal atom, relaxed, undid that and relaxed again, and kept any form that was over 0.04 eV lower with no O–O or metal–metal bond. A wider search can still find lower ones. A sputtered or ALD film isn't made so, and its structure may differ.", "known_errors": "At three sites in r²SCAN with a whole hole, a 3×3×3 mesh in place of the four k-points changed the cross-section by 1% on average, and moved the edge and peaks by at most 0.1 eV, though a faint peak can come or go. No larger cell was tried, and no second code has repeated a spectrum.", "lab_check": "Six measured peaks of crystalline β-Ga₂O₃, In₂O₃ and Mg(OH)₂ were compared with our nearest ones. On the scale that we had fixed beforehand, from the highest peaks of ZnO and MgO, r²SCAN's with a whole hole were 1.0 eV off on average, or 30% of the peaks' spacing, which misses our bar of 15%. That matched different peaks of MgO, so after seeing the spectra we set the scale here on ZnO alone. On it the miss is 0.5 eV (15%) with a whole hole in either functional, which is no fresh test. Half a hole does as well on the oxides, but gives no separate first peak in the hydroxide. The heights weren't checked, and we found no measured spectrum of a film like these or of a defect.", "series": "O K edges: oxygen vacancies in amorphous In–Ga oxide (In:Ga = 2:1)", "cell": {"name": "cell 3, site 110, from a later search", "atoms_with_no_defect": "In48 Ga24 O108", "side_Å": 13.19, "film's_density_g/cm³": 6.44}, "charge": "+2", "metals_about_the_vacant_site_in_the_perfect_film": "In4", "atoms_within_4_Å_of_the_defect_or_described_below,_by_their_numbers_in_this_cell,_xyz_in_Å": "the vacant site: 0.00 0.00 0.00; O 128: -1.36 -0.19 -1.59; O 122: 1.33 1.09 -1.40; In 31: 0.68 -1.18 -1.75; In 12: 1.65 1.44 0.67; In 23: -0.89 -1.20 1.80; O 101: 0.70 0.29 2.26; In 4: -1.99 1.44 -0.25; O 129: 1.54 -1.97 0.02; O 108: -0.50 2.36 1.07; O 176: -2.28 0.27 1.51; O 124: -2.01 -2.58 0.48; O 74: 0.62 -2.51 2.49; In 30: -2.57 -2.02 -1.58; O 133: 2.79 -0.99 -2.12; O 177: -0.66 -2.88 -2.19; In 35: -0.65 1.89 3.10; O 142: -1.14 3.25 -1.35; In 27: 0.50 2.61 -2.63; O 112: 3.66 0.82 0.85; O 113: 1.79 3.52 0.37; Ga 69: 1.45 -3.53 1.11", "about_this_form": ["A wider search in r²SCAN has since found a lower form at this site and charge."], "O": "atom 122", "is": "the most changed O within 4 Å", "neighbours_(and_how_many_O_each_metal_has)": "In at 2.12 Å (5 O), In at 2.13 Å (5 O), Ga at 2.20 Å (5 O), In at 2.38 Å (6 O)", "from_the_defect_Å": 2.22, "in_the_perfect_film": "Ga at 1.92 Å (5 O), In at 2.04 Å (5 O), In at 2.13 Å (5 O)", "moved_from_there_Å": 0.58, "initial-state_shift_in_r²SCAN_eV": 0.27, "of_which_the_change_from_the_perfect_film_eV": 0.83, "absorption_in_the_perfect_film": {"cross-section_in_Mb_at_every_0.5_eV_from_528_eV": {"r²SCAN, whole hole": "0.00 0.00 0.00 0.00 0.02 0.06 0.16 0.32 0.50 0.60 0.59 0.59 0.68 0.77 0.75 0.61 0.51 0.57 0.71 0.80 0.75 0.65 0.67 0.70 0.68 0.59 0.55 0.57 0.48 0.40 0.38 0.38 0.41 0.46 0.49 0.47 0.46 0.46 0.46 0.45 0.42", "r²SCAN, half a hole": "0.00 0.00 0.00 0.01 0.04 0.11 0.21 0.34 0.51 0.61 0.62 0.64 0.68 0.76 0.77 0.64 0.58 0.67 0.81 0.85 0.79 0.80 0.85 0.89 0.81 0.67 0.66 0.69 0.63 0.56 0.49 0.45 0.49 0.54 0.54 0.54 0.54 0.56 0.55 0.53 0.50", "LAK, whole hole": "0.00 0.00 0.00 0.00 0.02 0.07 0.17 0.33 0.50 0.58 0.56 0.58 0.67 0.76 0.74 0.61 0.52 0.57 0.69 0.75 0.70 0.61 0.63 0.67 0.66 0.57 0.53 0.52 0.46 0.40 0.38 0.38 0.41 0.46 0.48 0.46 0.45 0.45 0.46 0.45 0.42"}, "peaks_in_eV_(and_Mb)": {"r²SCAN, whole hole": "532.6 (0.60), 534.7 (0.77), 537.6 (0.81), 539.6 (0.70), 544.9 (0.49)", "r²SCAN, half a hole": "534.8 (0.79), 537.3 (0.86), 539.4 (0.89), 541.4 (0.69), 546.6 (0.56)", "LAK, whole hole": "532.6 (0.58), 534.6 (0.77), 537.5 (0.75), 539.6 (0.68), 544.9 (0.48)"}, "edge_eV": {"r²SCAN, whole hole": 531.3, "r²SCAN, half a hole": 531.18, "LAK, whole hole": 531.26}, "mean_energy_eV": {"r²SCAN, whole hole": 539.01, "r²SCAN, half a hole": 539.21, "LAK, whole hole": 539.0}}, "absorption_with_the_defect": {"cross-section_in_Mb_at_every_0.5_eV_from_528_eV": {"r²SCAN, whole hole": "0.00 0.00 0.00 0.00 0.01 0.04 0.13 0.33 0.58 0.83 0.88 0.81 0.85 0.89 0.81 0.72 0.71 0.67 0.61 0.64 0.75 0.79 0.65 0.51 0.43 0.41 0.41 0.38 0.32 0.27 0.26 0.29 0.35 0.35 0.33 0.32 0.31 0.33 0.35 0.37 0.42", "r²SCAN, half a hole": "0.00 0.00 0.00 0.01 0.03 0.09 0.20 0.36 0.58 0.79 0.86 0.91 0.97 1.00 0.96 0.88 0.82 0.76 0.73 0.87 1.02 0.97 0.82 0.67 0.58 0.56 0.53 0.46 0.37 0.32 0.33 0.39 0.40 0.38 0.36 0.35 0.36 0.38 0.39 0.43 0.47", "LAK, whole hole": "0.00 0.00 0.00 0.00 0.01 0.05 0.15 0.35 0.60 0.82 0.84 0.79 0.86 0.92 0.82 0.71 0.67 0.62 0.57 0.60 0.70 0.74 0.62 0.49 0.42 0.39 0.39 0.36 0.32 0.28 0.26 0.30 0.36 0.35 0.32 0.30 0.30 0.32 0.34 0.37 0.42"}, "peaks_in_eV_(and_Mb)": {"r²SCAN, whole hole": "532.8 (0.90), 534.4 (0.90), 538.3 (0.80), 544.2 (0.36)", "r²SCAN, half a hole": "534.5 (1.00), 538.1 (1.02), 543.8 (0.41)", "LAK, whole hole": "532.8 (0.86), 534.4 (0.92), 538.3 (0.74), 544.2 (0.36)"}, "edge_eV": {"r²SCAN, whole hole": 531.33, "r²SCAN, half a hole": 531.16, "LAK, whole hole": 531.28}, "mean_energy_eV": {"r²SCAN, whole hole": 538.07, "r²SCAN, half a hole": 538.17, "LAK, whole hole": 538.04}}, "change_from_the_perfect_film_eV": {"edge": {"r²SCAN, whole hole": 0.03, "r²SCAN, half a hole": -0.01, "LAK, whole hole": 0.02}, "mean energy": {"r²SCAN, whole hole": -0.95, "r²SCAN, half a hole": -1.04, "LAK, whole hole": -0.96}}, "run_times": ["r²SCAN ground state, with core levels and field gradients, in VASP, 2 runs (179 to 180 atoms): 529 to 1,109 s each on 16 vCPUs (AMD EPYC, Intel Xeon).", "r²SCAN single point with a core hole, and its absorption at that density, in VASP, 2 runs (179 to 180 atoms): 1,111 to 3,200 s each on 16 vCPUs (AMD EPYC).", "r²SCAN single point with half a core hole, and its absorption at that density, in VASP, 2 runs (179 to 180 atoms): 2,756 to 3,011 s each on 16 vCPUs (Intel Xeon).", "LAK single point with a core hole, and its absorption at that density, in VASP, 2 runs (179 to 180 atoms): 2,602 to 3,677 s each on 16 vCPUs (Intel Xeon).", "LAK ground state, with core levels and field gradients, in VASP, 2 runs (179 to 180 atoms): 943 to 1,171 s each on 16 vCPUs (AMD EPYC)."]}